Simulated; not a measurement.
{"formula": "Bi12TiO20", "space_group": "I23", "property": "the band gap in LAK, TASK, mTASK or HLE17, semilocal stand-ins for a hybrid", "method": {"name": "a meta-GGA made for gaps, starting from the crystal as relaxed in r²SCAN", "program": "VASP 6.6.1", "settings": {"functional": "mTASK"}, "run_in": "mTASK", "in_general": "Each meta-GGA is self-consistent on the ground state's structure and magnetic order, without spin–orbit coupling. Against measured gaps, our mean signed errors for s–p semiconductors and for insulators over 4.5 eV were: TASK +0.1 and −0.5 eV, mTASK +0.4 and +0.5, LAK −0.2 and −2.4, HLE17 −0.3 and −1.7, and r²SCAN −0.6 and −2.5. All were low for oxides with empty d shells, and TASK averaged −0.7 in oxides and fluorides. VASP gives the levels, and our own scripts find the band edges. Any check in GPAW calls Libxc through a wrapper of our own for LAK and HLE17, and makes some of its PAW files afresh.", "caveats": ["With Tl, Pb or Bi, mTASK's gaps lay 1.0 eV over the measured ones on average in our six tests, partly for want of spin–orbit coupling."]}, "notes": ["With Tl, Pb or Bi, mTASK's gaps lay 1.0 eV over the measured ones on average in our six tests, partly for want of spin–orbit coupling."], "values": {"band_gap_in_mTASK_in_eV": 3.95, "excess_of_the_least_direct_gap_over_the_band_gap_in_mTASK_in_eV": 0.38}, "structure": {"cell": {"a": 10.217}, "sites": [["Bi", "24f", 0.0159, 0.1769, 0.3189], ["Ti", "2a", 0, 0, 0], ["O", "8c", 0.1932, 0.1932, 0.1932], ["O", "8c", 0.3967, 0.3967, 0.3967], ["O", "24f", 0.0125, 0.3667, 0.7478]], "relaxed_in": "r²SCAN", "starting_structure": "a calculated one from the Materials Project"}, "notes_on_the_results": {"notes": ["Band gap in mTASK, by VASP, on the structure that r²SCAN gave: 3.95 eV, indirect, from Γ to H. The least direct gap is 4.33 eV, at a point near k = (0.53, 0, 0). Here k is in the reciprocal axes of the conventional cell.", "Band gap in r²SCAN itself, by our DFT code in the ground state: 2.86 eV, indirect, from Γ to H."]}, "run_times": {"this_calculation": ["VASP, mTASK ground state and band-edge search (33 atoms, 3×3×3 k-mesh): 24 min on 16 vCPUs (AMD EPYC)."]}}